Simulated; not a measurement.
{"series": "Quadrupole couplings: perfect cells of amorphous In–Zn oxide (In:Zn = 1:2)", "what_changes": "the cell, or the atom", "about": "These values are gathered from the members' own records, and the series may have further members that aren't given here. A pair of members is compared in the methods that have both. The methods disagree on it if two put it in opposite orders, each by more than any stated margin, and it's otherwise too close to tell if one is within that margin. Signs are counted likewise. A percentage is null where the mean size is within the margin. Agreement between methods doesn't show that they're right.", "quantities": [{"quantity": "the mean size of ¹¹⁵In's C_Q over a cell's atoms, in MHz", "methods_and_checks": ["Plane-wave PAW DFT in VASP 6.6.1, with the potentials In_d, Ga_d_GW, Zn, O and H, at 450 eV, in a periodic amorphous cell of about 72 metal atoms, made self-consistent at the one k-point (¼, ¼, ¼). Each run begins with a rough one in PBEsol, which in a charged cell gives a BRMIX warning, as it starts from neutral atoms. Every run is a single point at a structure that r²SCAN relaxed in our DFT code, in a cell that a learned potential had quenched. r²SCAN and LAK are meta-GGAs, and HSE06 is a screened hybrid. A quadrupole coupling, as NMR sees it, is C_Q = eQV_zz/h, where V_zz is the largest principal value in size of the electric field gradient at the nucleus, with the atoms at rest and no spin. η is that tensor's asymmetry, from 0 to 1, and near 1 the sign of C_Q means little. Q is 2.85783 for ²H, −25.58 for ¹⁷O, 772 for ¹¹⁵In, 107 for ⁷¹Ga and 122 for ⁶⁷Zn, in mb (Pyykkö, Mol. Phys. 116, 1328, 2018), the last good to 8%. The cores are frozen, so their polarisation is left out. Semicore r²SCAN frees the s and p shells under the metals' d shells, with their _sv_GW potentials at 520 eV. In, Ga and Zn count as bonded to O within 2.65, 2.35 and 2.5 Å, and to H within 2.45, 2.2 and 2.25, and H to O within 1.3. Against PySCF's r²SCAN with all electrons in 11 small molecules, the gradients at In, Ga and Zn were on average 10 to 12% too small with the usual potentials, and 2 to 4% with semicore ones, which free the next s and p shells. With either they were about 4% too small at O, and 3% too large at H. In four cells of amorphous InGaZnO₄, semicore potentials raised In's by 10%, Ga's by 9% and Zn's by 4%. No value here is corrected for that. In five defects' cells with the usual potentials, a cutoff of 600 eV or four k-points moved an element's in r²SCAN by under 1% on average. No larger cell was tried, and no second code has repeated a film. Against seven measured couplings of Zn, Ga and O in crystalline oxides and hydroxides, r²SCAN's median miss was 20%, which misses our bar of 15%, LAK's 20% and HSE06's 18%. r²SCAN's were 20 to 26% too small at three Ga, 43% at the one Zn, and up to 17% too large at three O. With semicore potentials, which we tried afterwards, its median miss was 18%. We found none at In or H, or in a film."], "members": [{"member": "cell 1", "r²SCAN": 205.0, "LAK": 203.0, "HSE06": 216.0, "semicore r²SCAN": 227.0}, {"member": "cell 2", "r²SCAN": 177.0, "LAK": 176.0, "HSE06": 187.0, "semicore r²SCAN": 190.0}, {"member": "cell 3", "r²SCAN": 180.0, "LAK": 179.0, "HSE06": 190.0, "semicore r²SCAN": 197.0}, {"member": "cell 4", "r²SCAN": 182.0, "LAK": 180.0, "HSE06": 191.0, "semicore r²SCAN": 196.0}, {"member": "cell 5", "r²SCAN": 188.0, "LAK": 186.0, "HSE06": 198.0, "semicore r²SCAN": 204.0}, {"member": "cell 6", "r²SCAN": 203.0, "LAK": 201.0, "HSE06": 214.0, "semicore r²SCAN": 221.0}, {"member": "cell 7", "r²SCAN": 191.0, "LAK": 190.0, "HSE06": 201.0, "semicore r²SCAN": 208.0}], "agreement": {"margin": 2.0, "all methods": {"on_each_member's_sign": {"agree": 7, "disagree": 0}, "on_each_pair's_order": {"agree": 19, "disagree": 0, "too_close_to_tell": 2}}, "LAK against r²SCAN": {"on_each_member's_sign": {"agree": 7, "disagree": 0}, "on_each_pair's_order": {"agree": 19, "disagree": 0, "too_close_to_tell": 2}, "mean_difference": -1.57, "mean_absolute_difference_as_percent_of_the_mean_size": 0.8, "mean_absolute_difference_in_changes_between_members_as_percent_of_their_mean_size": 4.3}, "HSE06 against r²SCAN": {"on_each_member's_sign": {"agree": 7, "disagree": 0}, "on_each_pair's_order": {"agree": 19, "disagree": 0, "too_close_to_tell": 2}, "mean_difference": 10.1, "mean_absolute_difference_as_percent_of_the_mean_size": 5.4, "mean_absolute_difference_in_changes_between_members_as_percent_of_their_mean_size": 5.8}, "semicore r²SCAN against r²SCAN": {"on_each_member's_sign": {"agree": 7, "disagree": 0}, "on_each_pair's_order": {"agree": 19, "disagree": 0, "too_close_to_tell": 2}, "mean_difference": 16.7, "mean_absolute_difference_as_percent_of_the_mean_size": 8.8, "mean_absolute_difference_in_changes_between_members_as_percent_of_their_mean_size": 25.9}}}, {"quantity": "the mean size of ⁶⁷Zn's C_Q over a cell's atoms, in MHz", "methods_and_checks": ["Plane-wave PAW DFT in VASP 6.6.1, with the potentials In_d, Ga_d_GW, Zn, O and H, at 450 eV, in a periodic amorphous cell of about 72 metal atoms, made self-consistent at the one k-point (¼, ¼, ¼). Each run begins with a rough one in PBEsol, which in a charged cell gives a BRMIX warning, as it starts from neutral atoms. Every run is a single point at a structure that r²SCAN relaxed in our DFT code, in a cell that a learned potential had quenched. r²SCAN and LAK are meta-GGAs, and HSE06 is a screened hybrid. A quadrupole coupling, as NMR sees it, is C_Q = eQV_zz/h, where V_zz is the largest principal value in size of the electric field gradient at the nucleus, with the atoms at rest and no spin. η is that tensor's asymmetry, from 0 to 1, and near 1 the sign of C_Q means little. Q is 2.85783 for ²H, −25.58 for ¹⁷O, 772 for ¹¹⁵In, 107 for ⁷¹Ga and 122 for ⁶⁷Zn, in mb (Pyykkö, Mol. Phys. 116, 1328, 2018), the last good to 8%. The cores are frozen, so their polarisation is left out. Semicore r²SCAN frees the s and p shells under the metals' d shells, with their _sv_GW potentials at 520 eV. In, Ga and Zn count as bonded to O within 2.65, 2.35 and 2.5 Å, and to H within 2.45, 2.2 and 2.25, and H to O within 1.3. Against PySCF's r²SCAN with all electrons in 11 small molecules, the gradients at In, Ga and Zn were on average 10 to 12% too small with the usual potentials, and 2 to 4% with semicore ones, which free the next s and p shells. With either they were about 4% too small at O, and 3% too large at H. In four cells of amorphous InGaZnO₄, semicore potentials raised In's by 10%, Ga's by 9% and Zn's by 4%. No value here is corrected for that. In five defects' cells with the usual potentials, a cutoff of 600 eV or four k-points moved an element's in r²SCAN by under 1% on average. No larger cell was tried, and no second code has repeated a film. Against seven measured couplings of Zn, Ga and O in crystalline oxides and hydroxides, r²SCAN's median miss was 20%, which misses our bar of 15%, LAK's 20% and HSE06's 18%. r²SCAN's were 20 to 26% too small at three Ga, 43% at the one Zn, and up to 17% too large at three O. With semicore potentials, which we tried afterwards, its median miss was 18%. We found none at In or H, or in a film."], "members": [{"member": "cell 1", "r²SCAN": 20.0, "LAK": 20.4, "HSE06": 20.5, "semicore r²SCAN": 20.8}, {"member": "cell 2", "r²SCAN": 22.1, "LAK": 22.5, "HSE06": 22.6, "semicore r²SCAN": 22.9}, {"member": "cell 3", "r²SCAN": 20.1, "LAK": 20.5, "HSE06": 20.6, "semicore r²SCAN": 20.8}, {"member": "cell 4", "r²SCAN": 20.4, "LAK": 20.8, "HSE06": 21.0, "semicore r²SCAN": 21.1}, {"member": "cell 5", "r²SCAN": 19.3, "LAK": 19.7, "HSE06": 19.8, "semicore r²SCAN": 20.0}, {"member": "cell 6", "r²SCAN": 19.3, "LAK": 19.6, "HSE06": 19.9, "semicore r²SCAN": 19.8}, {"member": "cell 7", "r²SCAN": 21.2, "LAK": 21.6, "HSE06": 21.7, "semicore r²SCAN": 21.9}], "agreement": {"margin": 0.2, "all methods": {"on_each_member's_sign": {"agree": 7, "disagree": 0}, "on_each_pair's_order": {"agree": 19, "disagree": 0, "too_close_to_tell": 2}}, "LAK against r²SCAN": {"on_each_member's_sign": {"agree": 7, "disagree": 0}, "on_each_pair's_order": {"agree": 19, "disagree": 0, "too_close_to_tell": 2}, "mean_difference": 0.386, "mean_absolute_difference_as_percent_of_the_mean_size": 1.9, "mean_absolute_difference_in_changes_between_members_as_percent_of_their_mean_size": 2.4}, "HSE06 against r²SCAN": {"on_each_member's_sign": {"agree": 7, "disagree": 0}, "on_each_pair's_order": {"agree": 19, "disagree": 0, "too_close_to_tell": 2}, "mean_difference": 0.529, "mean_absolute_difference_as_percent_of_the_mean_size": 2.6, "mean_absolute_difference_in_changes_between_members_as_percent_of_their_mean_size": 4.0}, "semicore r²SCAN against r²SCAN": {"on_each_member's_sign": {"agree": 7, "disagree": 0}, "on_each_pair's_order": {"agree": 19, "disagree": 0, "too_close_to_tell": 2}, "mean_difference": 0.7, "mean_absolute_difference_as_percent_of_the_mean_size": 3.4, "mean_absolute_difference_in_changes_between_members_as_percent_of_their_mean_size": 8.7}}}, {"quantity": "the mean size of ¹⁷O's C_Q over a cell's atoms, in MHz", "methods_and_checks": ["Plane-wave PAW DFT in VASP 6.6.1, with the potentials In_d, Ga_d_GW, Zn, O and H, at 450 eV, in a periodic amorphous cell of about 72 metal atoms, made self-consistent at the one k-point (¼, ¼, ¼). Each run begins with a rough one in PBEsol, which in a charged cell gives a BRMIX warning, as it starts from neutral atoms. Every run is a single point at a structure that r²SCAN relaxed in our DFT code, in a cell that a learned potential had quenched. r²SCAN and LAK are meta-GGAs, and HSE06 is a screened hybrid. A quadrupole coupling, as NMR sees it, is C_Q = eQV_zz/h, where V_zz is the largest principal value in size of the electric field gradient at the nucleus, with the atoms at rest and no spin. η is that tensor's asymmetry, from 0 to 1, and near 1 the sign of C_Q means little. Q is 2.85783 for ²H, −25.58 for ¹⁷O, 772 for ¹¹⁵In, 107 for ⁷¹Ga and 122 for ⁶⁷Zn, in mb (Pyykkö, Mol. Phys. 116, 1328, 2018), the last good to 8%. The cores are frozen, so their polarisation is left out. Semicore r²SCAN frees the s and p shells under the metals' d shells, with their _sv_GW potentials at 520 eV. In, Ga and Zn count as bonded to O within 2.65, 2.35 and 2.5 Å, and to H within 2.45, 2.2 and 2.25, and H to O within 1.3. Against PySCF's r²SCAN with all electrons in 11 small molecules, the gradients at In, Ga and Zn were on average 10 to 12% too small with the usual potentials, and 2 to 4% with semicore ones, which free the next s and p shells. With either they were about 4% too small at O, and 3% too large at H. In four cells of amorphous InGaZnO₄, semicore potentials raised In's by 10%, Ga's by 9% and Zn's by 4%. No value here is corrected for that. In five defects' cells with the usual potentials, a cutoff of 600 eV or four k-points moved an element's in r²SCAN by under 1% on average. No larger cell was tried, and no second code has repeated a film. Against seven measured couplings of Zn, Ga and O in crystalline oxides and hydroxides, r²SCAN's median miss was 20%, which misses our bar of 15%, LAK's 20% and HSE06's 18%. r²SCAN's were 20 to 26% too small at three Ga, 43% at the one Zn, and up to 17% too large at three O. With semicore potentials, which we tried afterwards, its median miss was 18%. We found none at In or H, or in a film."], "members": [{"member": "cell 1", "r²SCAN": 2.5, "LAK": 2.36, "HSE06": 2.63, "semicore r²SCAN": 2.49}, {"member": "cell 2", "r²SCAN": 2.73, "LAK": 2.57, "HSE06": 2.86, "semicore r²SCAN": 2.72}, {"member": "cell 3", "r²SCAN": 2.22, "LAK": 2.11, "HSE06": 2.31, "semicore r²SCAN": 2.21}, {"member": "cell 4", "r²SCAN": 2.64, "LAK": 2.5, "HSE06": 2.76, "semicore r²SCAN": 2.63}, {"member": "cell 5", "r²SCAN": 2.55, "LAK": 2.4, "HSE06": 2.66, "semicore r²SCAN": 2.53}, {"member": "cell 6", "r²SCAN": 2.66, "LAK": 2.5, "HSE06": 2.8, "semicore r²SCAN": 2.65}, {"member": "cell 7", "r²SCAN": 2.47, "LAK": 2.34, "HSE06": 2.58, "semicore r²SCAN": 2.46}], "agreement": {"margin": 0.02, "all methods": {"on_each_member's_sign": {"agree": 7, "disagree": 0}, "on_each_pair's_order": {"agree": 19, "disagree": 0, "too_close_to_tell": 2}}, "LAK against r²SCAN": {"on_each_member's_sign": {"agree": 7, "disagree": 0}, "on_each_pair's_order": {"agree": 19, "disagree": 0, "too_close_to_tell": 2}, "mean_difference": -0.141, "mean_absolute_difference_as_percent_of_the_mean_size": 5.6, "mean_absolute_difference_in_changes_between_members_as_percent_of_their_mean_size": 10.7}, "HSE06 against r²SCAN": {"on_each_member's_sign": {"agree": 7, "disagree": 0}, "on_each_pair's_order": {"agree": 20, "disagree": 0, "too_close_to_tell": 1}, "mean_difference": 0.119, "mean_absolute_difference_as_percent_of_the_mean_size": 4.7, "mean_absolute_difference_in_changes_between_members_as_percent_of_their_mean_size": 10.2}, "semicore r²SCAN against r²SCAN": {"on_each_member's_sign": {"agree": 7, "disagree": 0}, "on_each_pair's_order": {"agree": 20, "disagree": 0, "too_close_to_tell": 1}, "mean_difference": -0.0114, "mean_absolute_difference_as_percent_of_the_mean_size": 0.5, "mean_absolute_difference_in_changes_between_members_as_percent_of_their_mean_size": 1.5}}}]}